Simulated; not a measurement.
{"formula": "CsAsSe2", "space_group": "Pbca", "property": "point defect", "of": {"defect": "Ge on As's site"}, "method": {"name": "r²SCAN+rVV10 supercell at one k-point, searched from several starting structures in PBEsol, corrected for its size, and set against HSE06's band edges", "program": "VASP 6.6.1, with our DFT code for the band edges and the permittivity, and pydefect 0.10.1 for the correction", "known_error": "Twenty donors' levels were 0.15 eV from measured ones on average, but the seven deeper than 0.1 eV were 0.4 off and the worst 1.4, and localised holes were up to 0.8 eV too deep; formation energies were 0.5 eV off for Schottky and Frenkel pairs, nearly all in halides, and a like calculation of neutral oxygen vacancies was 0.8 eV off."}, "notes": ["Charges from +1 to −1 were calculated, in a supercell of 64 atoms whose images lie 11.8 Å apart. There, at one mean-value k-point, away from Γ, VASP relaxed nine defect structures with PBEsol, and then, with r²SCAN+rVV10, the best at each charge that the defect held. A relaxation stops, often at its first step in the second functional, once it is predicted to gain under 4 meV more in the first or 8 meV in the second, and that gain is counted. One that runs out of steps may have up to 50 meV left. The size correction (after Kumagai and Oba) uses a static permittivity of 6.9 to 9.1 by axis.", "Only the nearest neighbours are listed, so longer bonds may be left out.", "The remaining notes are on the crystal's structure and ground state.", "A real form can lie above another if it is made at high pressure or temperature. DFT can also misrank two forms, as r²SCAN puts rutile above anatase, and hcp Co above bcc.", "The gap in r²SCAN+rVV10 is typically 20 to 30% too narrow, by our tests."], "caution": "Some of these results are doubtful; see the notes after them.", "values": {"host_band_gap_eV": 2.0, "stable_charges": [1, 0, -1], "transition_levels": [{"charges": "+1/0", "above_valence_band_eV": null, "below_conduction_band_eV": null}, {"charges": "0/-1", "above_valence_band_eV": 0.95, "below_conduction_band_eV": 1.05, "kind": "hole localised at the defect"}], "formation_energy_with_fermi_level_at_valence_band_top_eV": {"+1": 0.86, "0": 0.9, "-1": 1.84}, "formation_energy_with_fermi_level_in_mid_gap_eV": 0.84, "growth_for_these_energies": {"favours_the_defect": "most", "chemical_potentials_from_elements_at_0_K_eV": {"Ge": -0.8, "As": 0.0}, "in_equilibrium_with": ["solid CsAs₂Se₃ from the Materials Project", "solid Cs₃GeAsSe₅ from the Materials Project"]}, "unpaired_electrons": {"+1": 0, "0": 1, "-1": 0}}, "structure": {"cell": {"a": 6.806, "b": 9.651, "c": 16.533}, "sites": [["Cs", "8c", 0.1352, 0.1953, 0.0767], ["As", "8c", 0.2379, 0.0294, 0.2847], ["Se", "8c", 0.0155, 0.6323, 0.7153], ["Se", "8c", 0.1353, 0.029, 0.4184]], "relaxed_in": "r²SCAN+rVV10", "starting_structure": "a measured one from the Crystallography Open Database"}, "ground_state": {"method": "r²SCAN+rVV10", "program": "our DFT code", "energy_above_hull_meV_per_atom": 7, "magnetic_order": "none"}, "notes_on_the_results": {"notes": ["Aligned by the mean electrostatic potential, HSE06's valence-band top lies 0.20 eV below r²SCAN+rVV10's, and its conduction-band bottom 0.25 eV above r²SCAN+rVV10's, whose gap is 1.54 eV with the supercell's settings. Unless it is said below, a deep level stays put while those edges move, so its depth changes by that edge's shift.", "The level (+1/0) isn't settled, since if the localised hole comes out too deep, it comes out too near the valence band. The crossing (+1/−1) doesn't depend on that, and lies 0.49 eV above the valence-band top. At the level (0/−1) the hole is localised on and around one Ge (one with 3 Se neighbours). Its energy is taken from the orbital that it empties, in the distorted cell with that orbital filled, since r²SCAN would spread it out, and moves with the valence-band top from r²SCAN to HSE06. In our tests holes that spread this far over their neighbours came out 0.2 to 0.3 eV too deep in a cell of the usual size.", "At a charge of −1, it has 3 Se at 2.38 to 2.57 Å, where As had 3 Se at 2.32 to 2.46 Å. At a charge of +1, it has 3 Se at 2.22 to 2.33 Å, where As had 3 Se at 2.32 to 2.46 Å, and lies 0.7 Å off the site. At a charge of 0 the defect has the localised hole. 32% of its orbital is on one Ge, with 46% in all on three Se nearby. The Ge's 3 bonds to Se, of 2.38 to 2.57 Å, shorten by between 0.07 and 0.13 Å. The Ge moves 0.29 Å relative to those neighbours.", "The following capture's numbers are only for information, and aren't settled, since the carrier is loosely trapped, and in GaN such a one's emission came out 0.8 eV too low. At a charge of 0 the defect can capture an electron from the conduction-band bottom, which frees 1.05 eV. The atoms then move, by 4.0 amu^½ Å in mass-weighted distance, and give 0.44 eV to phonons, so the emission peaks at 0.61 eV. Of that relaxation, 0.08 eV is the correction for the cell's size, mostly for the ions' polarisation beyond it. The motion and its forces are only those within the cell. By the forces that set off that motion, the phonons' mean energy is 24 meV, and so the Huang–Rhys factor is 19. That makes the band 0.24 eV wide at half its height in the cold, and 0.37 eV at 300 K. The two states' parabolas cross 0.21 eV up, which is the classical barrier to capture without light. Any error in HSE06's gap passes into these energies.", "These numbers aren't settled, and are only for information. Counted from the valence-band top, the runs put the level (+1/0) at 0.03 eV.", "With the Fermi level less than 0.16 eV below the conduction-band bottom its energy is below zero, so it would form until it had pushed the Fermi level back.", "The remaining notes are on the crystal's structure and ground state.", "The crystal lies 7 meV per atom above another structure of this formula, a measured one (COD 2208447) in space group P2_1/c."]}, "run_times": {"this_property": ["Our DFT code, r²SCAN single point (32 atoms, 12 k-points): 24 s on 4 vCPUs (AMD EPYC).", "Our DFT code, r²SCAN single point (32 atoms, 40 k-points): 21 s on 16 vCPUs (AMD EPYC).", "Our DFT code, r²SCAN single point with band energies, 3 runs (32 atoms): from 23 s (12 k-points, bands at 18 k-points) to 31 s (12 k-points, bands at 39 k-points) on 16 vCPUs, summing to 80 s.", "Our DFT code, HSE06 single point with band energies (32 atoms, 6 k-points, bands at 2 k-points): 4.2 min on 32 vCPUs (Intel Xeon).", "Our DFT code, r²SCAN DFPT Γ-point phonons, permittivity and Born charges with their ground state (32 atoms, 18 k-points, further k-points of its own for the field's response): 8.1 min on 16 vCPUs (Intel Xeon).", "pydefect, finite-size charge corrections, 15 runs: 2 to 6 s each on 4 vCPUs (AMD EPYC), summing to 53 s.", "Its runs, timed or not, include those on the perfect crystal, and any on an element, but not those behind its hull of competing phases."]}}